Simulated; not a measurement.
{"formula": "In2Te2Se", "space_group": "Cc", "property": "surface energy and band edges", "of": {"face": "(0 0 1)", "terminations": ["Se, with 2 Te at 0.25 Å beneath it as cut", "2 In, with 2 Te at 0.76 Å beneath it as cut"]}, "method": {"name": "r²SCAN+rVV10 on a slab", "program": "dft"}, "notes": ["The cut breaks 4.2 In–Te (2.82 to 2.84 Å) bonds per nm², for the two new faces together.", "The slab's two sides differ, so its energy and stress are their means, and any pair of numbers is in the order of the terminations.", "The slab is bare and stoichiometric. A learned potential (PET-OMat) chose its cut.", "The values leave out spin–orbit coupling.", "The remaining notes are on the crystal's structure and ground state.", "The gap in r²SCAN+rVV10 is typically 20 to 30% too narrow, by our tests.", "With spin–orbit coupling a gap in r²SCAN+rVV10 is usually too narrow, so it needn't be nearer the real one than the gap without."], "caution": "Some of these results are doubtful; see the notes after them.", "structure": {"cell": {"a": 7.445, "b": 12.829, "c": 7.536, "beta": 109.44}, "sites": [["In", "4a", 0, 0.0895, 0], ["In", "4a", 0.046, 0.2575, 0.5094], ["Te", "4a", 0.1494, 0.2773, 0.9034], ["Te", "4a", 0.1939, 0.076, 0.3937], ["Se", "4a", 0.1397, 0.4185, 0.3629]], "relaxed_in": "r²SCAN+rVV10", "starting_structure": "a calculated one, made by putting other elements into a structure from the Materials Project or the Crystallography Open Database and relaxing it with the learned potential PET-OMat", "slab": {"atoms": 30, "thickness_A": 21.3, "surface_cell": {"a": 7.45, "b": 7.42, "gamma": 59.9}}}, "values": {"mean_surface_energy_J_per_m2": null, "ionisation_energy_eV": null, "electron_affinity_eV": null}, "ground_state": {"method": "r²SCAN+rVV10", "program": "dft", "energy_above_hull_meV_per_atom": 11, "magnetic_order": "none"}, "notes_on_the_results": {"notes": ["As cut, the slab has an electric field inside, from a polar cut or from charge that passes between its sides, and it wasn't relaxed. Another termination of this face needn't have one. Such a field tilts a slab's levels, and makes its energy depend on its thickness. So its figures are unreliable, and none is given as a value."], "on_the_method": {"known_error": "None applies, since it gives no value."}}, "run_times": {"this_property": ["The learned potential PET-OMat, first guess at the structure, which DFT may not use (10 atoms): 8 s on 4 vCPUs (Intel Xeon).", "The learned potential PET-OMat, screening and relaxations of candidate slabs, 4 runs (at most 128 atoms): from 81 s (1 face) to 5.5 min (14 faces) on 16 vCPUs (AMD EPYC), summing to 10 min.", "r²SCAN+rVV10 relaxation in a fixed cell, 2 runs (9 k-points, cell with vacuum): 1.9 min (20 atoms, 6 steps) and 2.0 min (30 atoms, 5 steps) on 4 vCPUs (Intel Xeon).", "r²SCAN+rVV10 relaxation in a fixed cell, 3 runs (cell with vacuum): from 3.1 min (40 atoms, 6 k-points, 15 steps) to 7.0 min (60 atoms, 15 k-points, 8 steps) on 16 vCPUs, summing to 13 min.", "r²SCAN+rVV10 single point, 15 runs: from 14 s (10 atoms, 54 k-points) to 8.6 min (50 atoms, 9 k-points, cell with vacuum) on 4 vCPUs, summing to 32 min.", "r²SCAN+rVV10 single point, 2 runs: 8 s (40 atoms, 64 k-points, cell with vacuum) and 9 s (20 atoms, 400 k-points) on one H100 GPU.", "r²SCAN+rVV10 single point, 13 runs: from 20 s (20 atoms, 36 k-points) to 13 min (100 atoms, 24 k-points, cell with vacuum) on 16 vCPUs, summing to 47 min.", "r²SCAN+rVV10 single point with band energies, 2 runs (cell with vacuum): 47 s (30 atoms, 9 k-points, bands at 20 k-points) and 8.1 min (60 atoms, 40 k-points, bands at 17 k-points) on 16 vCPUs (AMD EPYC).", "r²SCAN+rVV10 single point with band energies, 2 runs (10 atoms, bands at 1 k-point): 19 s (3×3×3 k-mesh) and 29 s (60 k-points) on 4 vCPUs.", "HSE06 single point with band energies (10 atoms, 60 k-points, bands at 3 k-points): 33 s on 32 vCPUs (AMD EPYC).", "HSE06 single point (20 atoms, 4 k-points, cell with vacuum): 6.0 min on 16 vCPUs (AMD EPYC).", "HSE06 single point (40 atoms, 6 k-points, cell with vacuum): 38 min on 32 vCPUs (AMD EPYC).", "Together these used 46 vCPU-hours and 17 s of an H100.", "These runs were for 7 cuts of its faces together."]}}